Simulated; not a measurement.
{"formula": "CaPd4ZnSb2", "space_group": "R-3m", "property": "optical response and colour of a metal", "method": {"name": "r²SCAN", "program": "dft", "known_error": "In our tests on 21 metals, its reflectance near 633 nm missed the measured one by 4 percentage points in the median, but by 19 to 28 in copper, TiN and AuAl₂, and in an earlier test by 38 in VN."}, "notes": ["The spectrum is that of independent particles, without local fields or spin–orbit coupling. The free electrons' damping isn't calculated, but taken as 0.1 eV. The transitions between bands are smeared by 0.1 eV, and their lifetimes, which would smooth peaks and dips, are left out.", "A reflectance is a flat surface's at normal incidence, and the colour is that of its mirror reflection in daylight. They and ε are means over polarisations. The film is free-standing and has that mean ε, and the sunlight is AM1.5G. The sphere is far smaller than the wavelength, and a value for a range is a mean over photon energy.", "The lowest plasmon is taken as the first energy at which ε₁ rises through zero with an ε₂ under 2, or under 5 if that zero is sharp. The strongest peak of energy loss can lie far higher. Over 8 eV ε₁ often grazes zero, so the plasmon can be many eV wide, and another zero could have counted. Its energy hasn't been tested against measurement."], "values": {"unscreened_plasma_energy_of_free_electrons_eV": 4.53, "least_unscreened_plasma_energy_over_polarisations_eV": 1.99, "polarisation_of_plasmon_and_onset": "across c", "lowest_plasmon_eV": 12.34, "interband_onset_eV": null, "reflectance_percent": {"450 nm": 42, "550 nm": 53, "633 nm": 55, "650 nm": 55}, "permittivity_at_633_nm": {"ε1": -0.1, "ε2": 18}, "interband_ε2": {"0.5 eV": 41, "0.75 eV": 34, "1 eV": 19, "1.25 eV": 15, "1.5 eV": 11, "2 eV": 17, "3 eV": 8.8, "5 eV": 6.2}, "plasmonic_quality_−ε1/ε2_at_633_nm": 0.01, "colour_CIELAB": {"L*": 78, "a*": -1, "b*": 10, "C*": 10}, "sunlight_absorbed_by_an_opaque_piece_percent": 43, "daylight_through_a_10_nm_film_percent": 31, "width_of_hyperbolic_range_eV": 0.23, "absorption_of_a_small_sphere_in_water_um2_per_um3": {"400 to 700 nm": 23, "700 to 1350 nm": 6.3}, "mean_interband_ε2_from_800_to_2500_nm": 23}, "structure": {"cell": {"a": 4.489, "c": 26.357}, "sites": [["Ca", "3a", 0, 0, 0], ["Pd", "6c", 0, 0, 0.1417], ["Pd", "6c", 0, 0, 0.4061], ["Zn", "3b", 0, 0, 0.5], ["Sb", "6c", 0, 0, 0.2482]], "relaxed_in": "r²SCAN", "starting_structure": "a calculated one from the Alexandria database"}, "ground_state": {"method": "r²SCAN", "program": "dft", "energy_above_hull_meV_per_atom": 106, "magnetic_order": "none"}, "notes_on_the_results": {"notes": ["The free electrons' plasma energy is 4.53 eV (5.4 across c and 2.0 along c). The plasmon is given for light polarised across c, where the crystal conducts best. That polarisation's ε₁ first rises through zero at 2.78 eV, but with an ε₂ of 7.4 that is too damped to count as a plasmon. The lowest zero that is sharp, or has little loss, is the plasmon at 12.34 eV.", "Up to 8 eV, the mean ε₂ of the transitions between bands has local peaks of 18 at 1.9 eV and 7.6 at 6.5 eV. For light polarised across c, the ε₂ of the transitions between bands is already over 1 at 0.3 eV, the lowest energy that is looked at, so no onset is given. A clear window, in which it stays under 1 just above the plasmon, is looked for only where the plasmon lies under 5 eV.", "At 633 nm, by axis, ε is −4.9 + 13i across c and 9.5 + 27i along c.", "The absorption of a small sphere of it in water has no strong, clear peak between 0.5 and 5 eV, but rises to 59 μm² per μm³ by 5 eV. The sphere's plasmon needs ε₁ near −3.5 and a small ε₂.", "From 1.23 eV to 1.46 eV the crystal is hyperbolic: ε₁ is negative for one polarisation and positive for another, and in both larger in size than ε₂. The loss matters least at 1.36 eV, where ε is −15 + 14i across c and 14 + 13i along c. Its lower end is set by the positive ε₁, and just beyond it ε is 12 + 13i along c. Its upper end is set by the negative ε₁, and just beyond it ε is −12 + 12i across c."]}, "run_times": {"this_property": ["r²SCAN single point with independent-particle optics (8 atoms, 400 k-points, 133 bands, k·p interpolation between the k-points): 86 s on 4 vCPUs (AMD EPYC)."]}}